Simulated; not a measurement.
{"formula": "GaS", "space_group": "R3m", "property": "dielectric response", "method": {"name": "r²SCAN perturbation theory for the field, and r²SCAN+rVV10 finite displacements for the vibrations, at 0 K", "program": "dft", "known_error": "In our tests against measurements, in r²SCAN, electronic permittivities of main-group and closed-shell compounds were typically 4% too high (65 crystals), and static ones under 20 were 4% off (85, mostly measured at room temperature)."}, "notes": ["The indices and the reflectance, at normal incidence, hold well below the gap and above the vibrations, and the polarisability is by Clausius and Mossotti's relation. A single permittivity is a mean over directions, and the single index and the reflectance follow from the mean electronic permittivity. The principal indices are listed lowest first, and the birefringence is their spread.", "Tensors have x along a and y in the plane of a and b, and a Born tensor is that of the atom at its site's listed position, with a row for each direction of the field. An element's sites are numbered in the structure's order.", "The listed frequencies are harmonic, at Γ and transverse, with each degenerate set given once. Stability away from Γ wasn't calculated.", "The static permittivity is for a cell that keeps its shape, so it leaves out any part from a piezoelectric strain.", "The remaining notes are on the crystal's structure and ground state.", "The gap in r²SCAN+rVV10 is typically 20 to 30% too narrow, by our tests."], "values": {"static_permittivity": 8.1, "electronic_permittivity": 5.9, "ionic_permittivity": 2.19, "refractive_index": 2.43, "principal_refractive_indices": [2.214, 2.531, 2.531], "birefringence": 0.317, "reflectance_below_the_gap": 0.174, "electronic_polarisability_Å3_per_formula_unit": 6.38, "static_permittivity_tensor": [[9.45, 0, 0], [0, 9.45, 0], [0, 0, 5.38]], "electronic_permittivity_tensor": [[6.4, 0, 0], [0, 6.4, 0], [0, 0, 4.9]], "born_charges_e": [{"site": "Ga1", "mean": 1.84, "tensor": [[2.27, 0, 0], [0, 2.27, 0], [0, 0, 0.98]]}, {"site": "Ga2", "mean": 1.83, "tensor": [[2.26, 0, 0], [0, 2.26, 0], [0, 0, 0.98]]}, {"site": "S1", "mean": -1.82, "tensor": [[-2.25, 0, 0], [0, -2.25, 0], [0, 0, -0.97]]}, {"site": "S2", "mean": -1.84, "tensor": [[-2.27, 0, 0], [0, -2.27, 0], [0, 0, -0.99]]}], "infrared_active_frequencies_cm-1": [75, 189, 293, 296, 322, 366], "permittivity_that_each_adds": [0.0, 0.0, 0.09, 1.94, 0.16, 0.0], "other_optical_frequencies_cm-1": [], "highest_polar_longitudinal_frequency_cm-1": 366}, "measured": ["Measured on GaS (hexagonal, P63/mmc): electronic permittivity 5.3 (along c).", "Measured on GaS (hexagonal, P63/mmc): electronic permittivity 6.7 (in the basal plane).", "Measured on GaS (3-layer polytype, R3m): highest zone-centre phonon 358.7 cm⁻¹ (nanostructure, Raman).", "Measured on GaS (P63/mmc): refractive index 2.715 (at 633 nm).", "Measured on GaS (P63/mmc): static permittivity 8.63 (average over crystal directions)."], "structure": {"cell": {"a": 3.58, "c": 23.282}, "sites": [["Ga", "3a", 0, 0, 0], ["Ga", "3a", 0, 0, 0.1047], ["S", "3a", 0, 0, 0.2874], ["S", "3a", 0, 0, 0.484]], "relaxed_in": "r²SCAN+rVV10", "starting_structure": "a calculated one from the Alexandria database"}, "ground_state": {"method": "r²SCAN+rVV10", "program": "dft", "energy_above_hull_meV_per_atom": 0, "magnetic_order": "none"}, "notes_on_the_results": {"notes": ["Of the 2.19 that the ions add to the mean permittivity, 1.94 comes from the vibration at 296 cm⁻¹ (kinetic energy 69% S and 31% Ga). The polar vibrations' mean frequency, weighted by what each adds and taken over inverse squares, is 297 cm⁻¹.", "The lowest optical vibration's kinetic energy is 72% Ga and 28% S, and the highest one's 52% Ga and 48% S."]}, "run_times": {"this_property": ["r²SCAN+rVV10 finite-difference Γ-point phonons with their ground state (4 atoms, 242 k-points): 13 s on 16 vCPUs (AMD EPYC).", "r²SCAN DFPT permittivity and Born charges with their ground state (4 atoms, 242 k-points, 512-point k-mesh for the density and further k-points of its own for the field's response): 40 s on 4 vCPUs (AMD EPYC).", "Together these used 6.1 vCPU-minutes."]}}